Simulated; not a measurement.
{"formula": "K6Co2O5", "space_group": "P4_2/mnm", "property": "surface energy and band edges", "of": {"face": "(1 1 0)", "terminations": ["CoO2, with 4 K at 0.38 Å beneath it as cut", "K, with K6Co2O6 at 1.66 Å beneath it as cut"]}, "method": {"name": "r²SCAN+U (U = 2.3 eV on Co) on a slab, with HSE06 for the band edges that are marked so", "program": "dft", "known_error": "Magnets with a gap are untested, and on ten faces of other crystals ionisation energies were on average 0.8 eV too low in r²SCAN and 0.4 eV off in HSE06, and up to 1.7 and 1.1 too low. No slab in those tests had a U."}, "notes": ["The slab was started in the crystal's magnetic order, and no other was tried at the face.", "The band edges are the crystal's own, and leave out the face's states in the gap, which either side may hold.", "The moments are sizes, for each element's outermost atoms, however deep those lie. Each is within a sphere whose radius is about 0.4 of its atom's shortest bond, so a change in that bond at the face changes the value by that alone.", "The cut breaks 12.7 K–O (2.58 to 3.04 Å) and 0.9 Co–O (1.92 Å) bonds per nm², for the two new faces together.", "The slab's two sides differ, so its energy and stress are their means, and any pair of numbers is in the order of the terminations.", "The slab is bare and stoichiometric. A learned potential (PET-OMat) chose its cut and starting positions, from which r²SCAN+U relaxed it, with its middle held. A reconstruction may have been missed.", "The remaining notes are on the crystal's structure and ground state.", "In our tests on oxides, the gap in r²SCAN with a U missed measured ones by 0.5 eV on average, and was about as often too wide as too narrow.", "r²SCAN+U can choose the wrong magnetic order, or give one to a crystal that really has none."], "caution": "Some of these results are doubtful; see the notes after them.", "structure": {"cell": {"a": 6.545, "c": 11.919}, "sites": [["K", "4d", 0, 0.5, 0.25], ["K", "4e", 0, 0, 0.2182], ["K", "4f", 0.3204, 0.3204, 0], ["Co", "4g", 0.2076, 0.7924, 0], ["O", "2a", 0, 0, 0], ["O", "8j", 0.2094, 0.2094, 0.3617]], "relaxed_in": "r²SCAN+U (U = 2.3 eV on Co)", "starting_structure": "a measured one from the Crystallography Open Database", "slab": {"atoms": 130, "thickness_A": 23.1, "surface_cell": {"a": 9.26, "b": 11.92, "gamma": 90.0}}}, "values": {"mean_surface_energy_J_per_m2": 0.36, "ionisation_energy_eV": [2.62, 2.17], "electron_affinity_eV": [0.61, 0.16], "ionisation_energy_hse06_eV": [3.13, 2.67], "electron_affinity_hse06_eV": [0.3, -0.15], "filled_surface_states_above_valence_top_eV": 0.24, "empty_surface_states_below_conduction_bottom_eV": 0.7, "mean_tensile_surface_stress_averaged_over_directions_N_per_m": 0.5, "outer_atoms_move_out_from_slab_middle_A": [{"Co": -0.28, "O": -0.26}, {"K": -0.44}], "moment_within_spheres_of_topmost_atoms_μB": [{"Co": 2.3}, {"Co": 2.34}], "their_moment_within_spheres_in_the_crystal_μB": [{"Co": 2.34}, {"Co": 2.34}]}, "ground_state": {"method": "r²SCAN+U", "program": "dft", "energy_above_hull_meV_per_atom": 0, "magnetic_order": "antiferromagnetic"}, "notes_on_the_results": {"notes": ["Those differ slightly, which adds to the error of any difference between the runs, and can by itself fail a check.", "The lowest of the face's empty states lies only 0.86 eV under the lower of the two vacuum levels. If it's on that side, it may reach well outside the face.", "In HSE06 the crystal and the slab may have their open shells in different states, so its band edges are less sure.", "In the slab's middle, the orbitals that have a U started from the crystal's own filling. Near its faces they went on from a thinner slab's, which had started from that too. The free atoms were slightly shaken. Some or all of the outer Co ions ended in another filling than the crystal's. The outer ions' other fillings weren't searched, and one may lie lower.", "Another cut of this face gives 0.39 J/m², as the mean of its two sides."]}, "run_times": {"this_property": ["The learned potential PET-OMat, first guess at the structure, which DFT may not use (26 atoms): 12 s on 4 vCPUs (Intel Xeon).", "The learned potential PET-OMat, screening and relaxations of candidate slabs, 4 runs: from 2.4 min (at most 96 atoms, 1 face) to 6.4 min (at most 200 atoms, 5 faces) on 16 vCPUs, summing to 19 min.", "r²SCAN+U single point, 18 runs (spin-polarised): from 29 s (26 atoms, 32 k-points) to 23 min (130 atoms, 9 k-points, cell with vacuum) on 16 vCPUs, summing to 90 min.", "r²SCAN+U relaxation in a fixed cell, 12 runs (spin-polarised): from 2.0 min (26 atoms, 32 k-points, 7 steps) to 28 min (130 atoms, 6 k-points, cell with vacuum, 7 steps) on 16 vCPUs, summing to 2.6 h.", "r²SCAN+U single point with band energies, 3 runs (130 atoms, bands at 14 k-points, spin-polarised, cell with vacuum): from 16 min (6 k-points) to 24 min (12 k-points) on 16 vCPUs (Intel Xeon), summing to 60 min.", "r²SCAN+U single point with band energies (26 atoms, 18 k-points, bands at 1 k-point, spin-polarised): 50 s on 4 vCPUs (Intel Xeon).", "HSE06 single point with band energies (26 atoms, 18 k-points, bands at 1 k-point, spin-polarised): 2.0 min on 16 vCPUs (Intel Xeon).", "HSE06 single point, with its SCF unconverged, 3 runs (78 atoms, 4 k-points, spin-polarised, cell with vacuum): 26 to 38 min each on 32 vCPUs (Intel Xeon), summing to 1.7 h.", "HSE06 single point, 2 runs (78 atoms, 4 k-points, spin-polarised, cell with vacuum): 6.0 to 6.8 h each on 32 vCPUs (Intel Xeon).", "r²SCAN+U single point, with its SCF unconverged (130 atoms, 9 k-points, spin-polarised, cell with vacuum): 3.2 h on 32 vCPUs (Intel Xeon).", "r²SCAN+U single point, 2 runs (130 atoms, spin-polarised, cell with vacuum): 40 min (6 k-points) and 8.2 h (9 k-points) on 32 vCPUs.", "r²SCAN+U single point, out of memory (130 atoms, 36 k-points, spin-polarised, cell with vacuum): 1.9 min on 32 vCPUs (Intel Xeon).", "HSE06 single point, unfinished (78 atoms, 4 k-points, spin-polarised, cell with vacuum): 5.0 h on 32 vCPUs (Intel Xeon).", "Together these used 1100 vCPU-hours.", "These runs were for 5 cuts of its faces together."]}}